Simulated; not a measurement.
{"material": "V₂Ga₅ on ZnO(10-10)", "family": "contacts to zinc oxide and gallium oxide", "design": {"semiconductor": "ZnO", "face": "(10-10)", "contact": "V2Ga5"}, "name": "V₂Ga₅ on ZnO(10-10)", "semiconductor": "ZnO", "semiconductor_face": "(10-10)", "contact": "V2Ga5", "contact_structure": "relaxed from COD 9008112", "contact_space_group": "P4/mbm", "spin": "none, so any magnetic order is left out", "terminating_element": null, "segregated_element": null, "method": "Periodic cells of alternating semiconductor and contact, each with two interfaces and its own orientation of the contact, which takes the strain. The learned potential PET-MAD chose each cell's endings and arrangement. Our DFT code then relaxed all but the semiconductor's middle in r²SCAN (PAW, 480 eV). A barrier joins r²SCAN's Fermi level to the bulk's HSE06 band edges through the electrostatic potential in that middle, with spin–orbit coupling in the valence edge. It and the interface energy are means of the cell's two interfaces. The interface energy is against the bulk semiconductor and the strained contact, whose strain energy is the learned potential's, at the chemical potentials given, and against the pure element for any added atoms. A relaxation has settled once its forces are under 0.12 eV/Å and the next step promises under 0.03 eV, or once they are under 0.35 eV/Å and two steps have gained under 0.03 eV.", "check_against_measurements": {"summary": "This method failed its comparison with measurements on such contacts. Against published electron barriers of 28 contacts on ZnO and β-Ga₂O₃, it was 0.57 eV off (root mean square), and 0.28 eV too low on average. The difference between two contacts was 0.75 eV off, which is worse than the 0.25 eV of predicting none, as it makes barriers vary with the metal far more than measured ones do. Compounds and interface energies are unchecked. That comparison came before the search was made to favour stoichiometric faces, and a rerun of most of its cases was still worse than predicting none. The calculated gaps of ZnO and β-Ga₂O₃ are only 2.50 and 4.19 eV, against a measured 3.35 (as quoted in Allen's thesis, University of Canterbury, 2008) and 4.88 (as quoted by Mock et al., Physical Review B 96, 245205, 2017), so hole barriers are probably too low. So these values are this method's, and aren't known to be a real contact's.", "properties": {}}, "notes": ["a negative interface energy may mean that the two crystals gain by reacting, or may come from a free chemical potential's being put in the middle of its range. The barrier is that of the arrangements found, and another search could give a different one", "every interface is clean and at 0 K; the search lets the outer 3 to 4 Å of each crystal mix, which for a reactive metal can take up most or all of the contact, as that may be only 11 Å thick", "the search is short and can miss the lowest arrangement, and the barriers have no image lowering or band bending", "the k-mesh is shifted to leave out the zone's centre, so states at a band's very edge aren't sampled; a negative barrier means that the Fermi level lies in the band, and its size is rough", "VASP supplied the band edges' small steps from the k-mesh to the true extrema, and the spin–orbit shift"], "caution": "Some of these results are doubtful; see the notes after them.", "electron_barrier_eV": -0.38, "hole_barrier_eV": 2.88, "hse06_band_gap_eV": 2.5, "interface_energy_J_per_m2": -0.05, "values_are": "means over the cells", "cells_without_a_result": 0, "barrier_standard_error_eV": 0.27, "barrier_standard_error_is": "from the 0.27 eV by which such a contact's cells usually scatter", "chemical_potentials_against_the_elements_eV": {"Zn": -1.64, "O": -1.64, "V": -0.47, "Ga": -0.19}, "cells": [{"contact_face": "(110)", "contact_strains_percent": [2.9, -1.6], "area_angstrom2": 67.7, "formula": "Ga59O65V25Zn56", "electron_barrier_eV": -0.38, "hole_barrier_eV": 2.88, "interface_energy_J_per_m2": -0.05, "rough_electron_barriers_at_the_semiconductors_upper_and_lower_faces_from_the_field_in_its_middle_eV": [-0.62, -0.14], "k_mesh": [6, 2, 1], "largest_force_eV_per_angstrom": 0.075, "relaxation_settled": true, "thickest_mixed_layer_angstrom": 1.2, "contact_atoms": 84, "contact_atoms_over_3.6_angstrom_from_the_semiconductors": 62, "structure_from_the_learned_potential": {"lattice_angstrom": [[0.0, 5.226, 0.0], [-12.955, 0.0, 0.0], [4.427, -0.673, 40.776]], "species": ["V", "V", "V", "Ga", "V", "Ga", "Ga", "Ga", "Ga", "Ga", "Ga", "Ga", "Ga", "Ga", "V", "O", "V", "O", "O", "Ga", "V", "O", "O", "O", "Zn", "O", "Zn", "Zn", "O", "Zn", "O", "O", "Zn", "Zn", "O", "O", "Zn", "O", "Zn", "O", "O", "O", "Zn", "O", "Zn", "Zn", "Zn", "Zn", "O", "Zn", "O", "Zn", "O", "Zn", "O", "Zn", "O", "Zn", "O", "Zn", "O", "Zn", "O", "Zn", "O", "Zn", "O", "Zn", "O", "Zn", "O", "Zn", "O", "Zn", "O", "Zn", "O", "Zn", "O", "Zn", "O", "Zn", "O", "Zn", "O", "Zn", "O", "Zn", "O", "Zn", "O", "Zn", "O", "Zn", "O", "Zn", "O", "Zn", "O", "Zn", "O", "Zn", "O", "Zn", "O", "Zn", "O", "Zn", "O", "Zn", "O", "Zn", "Zn", "Zn", "Zn", "O", "O", "O", "O", "Zn", "O", "O", "Zn", "O", "Zn", "O", "Zn", "Zn", "Zn", "O", "Ga", "Zn", "O", "O", "Zn", "O", "O", "O", "O", "O", "Ga", "Ga", "V", "V", "Ga", "Ga", "Ga", "Ga", "Ga", "V", "V", "V", "Ga", "Ga", "Ga", "Ga", "V", "Ga", "Ga", "Ga", "Ga", "Ga", "Ga", "Ga", "Ga", "V", "V", "V", "V", "Ga", "Ga", "Ga", "Ga", "Ga", "Ga", "Ga", "Ga", "Ga", "Ga", "V", "V", "Ga", "Ga", "V", "V", "Ga", "Ga", "Ga", "Ga", "Ga", "Ga", "Ga", "Ga", "V", "V", "V", "V", "Ga", "Ga", "Ga", "Ga", "Ga", "Ga", "Ga", "Ga"], "cartesian_positions_angstrom": [[-7.942, 4.992, -14.663], [-7.915, 2.331, -14.593], [-3.277, 4.904, -14.467], [-12.195, 1.157, -14.334], [-3.317, 2.344, -14.382], [-12.004, 3.784, -14.292], [-5.585, 1.001, -14.191], [-5.686, 3.674, -14.167], [-9.803, 1.067, -13.135], [-1.314, 3.571, -12.892], [-9.504, 3.672, -12.956], [-1.791, 0.979, -12.563], [-7.413, 1.349, -12.345], [-4.158, 2.653, -12.14], [-11.785, 2.435, -12.167], [-11.952, 0.753, -11.246], [-10.693, 4.923, -10.954], [-4.754, 2.976, -10.468], [-11.352, 3.251, -10.342], [-7.772, 5.204, -10.37], [-1.698, 0.117, -10.055], [-8.005, 3.381, -10.176], [-1.641, 3.589, -10.027], [-9.638, 0.481, -9.583], [-9.568, 2.514, -9.441], [-3.122, 0.688, -9.28], [-6.377, 2.571, -9.4], [-3.306, 2.697, -9.27], [-6.624, 0.672, -9.152], [-12.94, 2.735, -9.307], [-0.393, 0.812, -9.15], [-9.718, 3.162, -7.599], [-9.702, 5.139, -7.525], [-3.275, 5.219, -7.361], [-3.244, 3.252, -7.441], [-6.442, 3.208, -7.501], [-6.488, 5.172, -7.396], [-12.934, 3.271, -7.452], [-0.024, 0.006, -7.333], [-11.298, 0.61, -6.601], [-4.872, 0.626, -6.504], [-8.164, 0.591, -6.545], [-8.074, 2.571, -6.581], [-1.651, 0.644, -6.487], [-4.884, 2.596, -6.5], [-1.611, 2.616, -6.512], [-11.291, 2.596, -6.542], [-4.862, -0.004, -4.623], [-4.855, 3.249, -4.665], [-1.625, -0.003, -4.61], [-1.615, 3.253, -4.673], [-11.324, 0.008, -4.663], [-11.333, 3.249, -4.706], [-8.101, -0.012, -4.655], [-8.099, 3.228, -4.72], [-6.478, 2.62, -3.74], [-6.478, 0.64, -3.74], [-3.239, 2.62, -3.74], [-3.239, 0.64, -3.74], [0.0, 2.62, -3.74], [0.0, 0.64, -3.74], [-9.716, 2.62, -3.74], [-9.716, 0.64, -3.74], [-3.239, 0.008, -1.87], [-3.239, 3.253, -1.87], [0.0, 0.008, -1.87], [0.0, 3.253, -1.87], [-9.716, 0.008, -1.87], [-9.716, 3.253, -1.87], [-6.478, 0.008, -1.87], [-6.478, 3.253, -1.87], [-4.858, 2.62, -0.935], [-4.858, 0.64, -0.935], [-1.619, 2.62, -0.935], [-1.619, 0.64, -0.935], [-11.336, 2.62, -0.935], [-11.336, 0.64, -0.935], [-8.097, 2.62, -0.935], [-8.097, 0.64, -0.935], [-1.619, 0.008, 0.935], [-1.619, 3.253, 0.935], [-11.336, 0.008, 0.935], [-11.336, 3.253, 0.935], [-8.097, 0.008, 0.935], [-8.097, 3.253, 0.935], [-4.858, 0.008, 0.935], [-4.858, 3.253, 0.935], [-3.239, 2.62, 1.87], [-3.239, 0.64, 1.87], [0.0, 2.62, 1.87], [0.0, 0.64, 1.87], [-9.716, 2.62, 1.87], [-9.716, 0.64, 1.87], [-6.478, 2.62, 1.87], [-6.478, 0.64, 1.87], [0.0, 0.008, 3.74], [0.0, 3.253, 3.74], [-9.716, 0.008, 3.74], [-9.716, 3.253, 3.74], [-6.478, 0.008, 3.74], [-6.478, 3.253, 3.74], [-3.239, 0.008, 3.74], [-3.239, 3.253, 3.74], [-1.622, 2.619, 4.698], [-1.603, 0.629, 4.706], [-11.359, 2.613, 4.632], [-11.334, 0.631, 4.741], [-8.084, 2.597, 4.563], [-8.115, 0.639, 4.675], [-4.848, 2.61, 4.642], [-4.858, 0.64, 4.636], [-4.852, 5.165, 6.441], [-1.582, 5.145, 6.515], [-8.151, 5.248, 6.526], [-11.352, 5.215, 6.584], [-8.113, 3.288, 6.443], [-11.431, 3.239, 6.586], [-4.792, 3.196, 6.548], [-1.56, 3.165, 6.659], [-9.73, 2.572, 7.044], [-6.476, 0.611, 7.319], [-3.23, 0.565, 7.369], [-6.498, 2.573, 7.318], [-9.745, 0.716, 7.538], [-3.207, 2.524, 7.523], [-0.009, 0.516, 7.634], [0.009, 2.537, 7.691], [-6.487, 5.071, 9.094], [-3.299, 5.026, 9.117], [-6.66, 3.171, 9.134], [-12.943, 5.091, 9.422], [-9.769, 1.056, 9.489], [-3.373, 3.088, 9.51], [-12.721, 3.271, 9.548], [-5.2, 2.389, 9.978], [-4.881, 0.469, 10.064], [-1.633, 0.421, 10.043], [-8.074, 0.364, 10.147], [-11.57, 0.85, 10.159], [-9.083, 2.81, 10.638], [-12.33, 2.303, 11.178], [-3.058, 3.044, 11.46], [-7.868, 4.237, 11.571], [-7.823, 1.632, 11.625], [-2.574, 0.454, 11.664], [-5.43, 0.314, 12.085], [-10.0, 3.028, 12.421], [-5.607, 2.97, 12.439], [-10.083, 0.37, 12.505], [-3.475, 4.328, 13.655], [-3.486, 1.71, 13.68], [-11.83, 1.804, 13.771], [-1.124, 3.045, 13.544], [-7.659, 0.339, 13.814], [-7.769, 2.967, 13.834], [-1.04, 0.409, 13.673], [-11.781, 4.326, 13.966], [-5.372, 3.007, 15.171], [-5.346, 0.394, 15.19], [-9.972, 3.017, 15.335], [-9.943, 0.417, 15.288], [-2.655, 3.013, 15.919], [-2.614, 0.4, 15.901], [-12.735, 3.02, 15.982], [-12.674, 0.422, 16.011], [-7.66, 1.683, 16.073], [-7.618, 4.294, 16.074], [-1.195, 1.71, 17.782], [-1.223, 4.315, 17.792], [-6.18, 2.994, 17.873], [-6.146, 0.383, 17.851], [-9.133, 2.999, 17.882], [-9.13, 0.384, 17.872], [-11.855, 3.007, 18.614], [-11.855, 0.394, 18.623], [-3.477, 3.007, 18.601], [-3.47, 0.394, 18.598], [-7.664, 3.004, 20.092], [-7.662, 0.39, 20.076], [-9.985, 1.698, 20.078], [-9.985, 4.312, 20.079], [-1.187, 3.004, 20.045], [-1.179, 0.393, 20.046], [-5.334, 1.698, 20.07], [-5.339, 4.312, 20.092], [-11.863, 3.002, 21.503], [-11.854, 0.389, 21.513], [-3.454, 3.002, 21.501], [-3.448, 0.39, 21.494], [-9.158, 3.009, 22.31], [-9.162, 0.394, 22.307], [-6.2, 3.011, 22.298], [-6.211, 0.397, 22.29], [-1.153, 1.692, 22.308], [-1.152, 4.301, 22.298], [-7.694, 1.714, 24.076], [-7.697, 4.328, 24.162], [-12.722, 2.973, 24.207], [-12.681, 0.36, 24.179], [-2.585, 2.993, 24.105], [-2.546, 0.384, 24.115], [-5.416, 2.996, 24.909], [-5.448, 0.394, 24.907], [-9.899, 2.971, 25.027], [-9.958, 0.365, 24.983]]}, "structure_relaxed_in_r2scan": {"lattice_angstrom": [[0.0, 5.226, 0.0], [-12.955, 0.0, 0.0], [4.445, -0.618, 40.795]], "species": ["V", "V", "V", "Ga", "V", "Ga", "Ga", "Ga", "Ga", "Ga", "Ga", "Ga", "Ga", "Ga", "V", "O", "V", "O", "O", "Ga", "V", "O", "O", "O", "Zn", "O", "Zn", "Zn", "O", "Zn", "O", "O", "Zn", "Zn", "O", "O", "Zn", "O", "Zn", "O", "O", "O", "Zn", "O", "Zn", "Zn", "Zn", "Zn", "O", "Zn", "O", "Zn", "O", "Zn", "O", "Zn", "O", "Zn", "O", "Zn", "O", "Zn", "O", "Zn", "O", "Zn", "O", "Zn", "O", "Zn", "O", "Zn", "O", "Zn", "O", "Zn", "O", "Zn", "O", "Zn", "O", "Zn", "O", "Zn", "O", "Zn", "O", "Zn", "O", "Zn", "O", "Zn", "O", "Zn", "O", "Zn", "O", "Zn", "O", "Zn", "O", "Zn", "O", "Zn", "O", "Zn", "O", "Zn", "O", "Zn", "O", "Zn", "Zn", "Zn", "Zn", "O", "O", "O", "O", "Zn", "O", "O", "Zn", "O", "Zn", "O", "Zn", "Zn", "Zn", "O", "Ga", "Zn", "O", "O", "Zn", "O", "O", "O", "O", "O", "Ga", "Ga", "V", "V", "Ga", "Ga", "Ga", "Ga", "Ga", "V", "V", "V", "Ga", "Ga", "Ga", "Ga", "V", "Ga", "Ga", "Ga", "Ga", "Ga", "Ga", "Ga", "Ga", "V", "V", "V", "V", "Ga", "Ga", "Ga", "Ga", "Ga", "Ga", "Ga", "Ga", "Ga", "Ga", "V", "V", "Ga", "Ga", "V", "V", "Ga", "Ga", "Ga", "Ga", "Ga", "Ga", "Ga", "Ga", "V", "V", "V", "V", "Ga", "Ga", "Ga", "Ga", "Ga", "Ga", "Ga", "Ga"], "cartesian_positions_angstrom": [[-7.979, 4.938, -14.686], [-7.932, 2.315, -14.607], [-3.302, 4.882, -14.495], [-12.206, 1.042, -14.315], [-3.343, 2.306, -14.42], [-12.032, 3.659, -14.36], [-5.618, 0.98, -14.237], [-5.698, 3.647, -14.249], [-9.827, 1.008, -13.148], [-1.327, 3.577, -12.981], [-9.608, 3.645, -13.039], [-1.759, 0.988, -12.641], [-7.43, 1.398, -12.369], [-4.196, 2.614, -12.177], [-11.817, 2.418, -12.164], [-12.055, 0.704, -11.275], [-10.742, 4.956, -10.926], [-4.758, 2.969, -10.493], [-11.371, 3.238, -10.364], [-7.766, 5.239, -10.42], [-1.602, 0.188, -10.113], [-8.029, 3.421, -10.176], [-1.624, 3.66, -10.01], [-9.676, 0.514, -9.571], [-9.58, 2.527, -9.456], [-3.032, 0.735, -9.319], [-6.39, 2.599, -9.432], [-3.295, 2.738, -9.31], [-6.655, 0.704, -9.157], [-12.944, 2.774, -9.28], [-0.353, 0.857, -9.085], [-9.714, 3.176, -7.6], [-9.687, 5.155, -7.553], [-3.255, 5.241, -7.415], [-3.243, 3.27, -7.463], [-6.437, 3.221, -7.512], [-6.48, 5.183, -7.423], [-12.927, 3.296, -7.418], [-0.012, 0.027, -7.307], [-11.275, 0.622, -6.585], [-4.853, 0.633, -6.524], [-8.155, 0.6, -6.544], [-8.067, 2.578, -6.596], [-1.657, 0.659, -6.477], [-4.877, 2.608, -6.519], [-1.618, 2.629, -6.52], [-11.277, 2.606, -6.541], [-4.86, 0.002, -4.646], [-4.855, 3.252, -4.671], [-1.627, -0.002, -4.616], [-1.618, 3.254, -4.669], [-11.322, 0.009, -4.667], [-11.332, 3.251, -4.694], [-8.102, -0.01, -4.667], [-8.098, 3.229, -4.721], [-6.478, 2.62, -3.74], [-6.478, 0.64, -3.74], [-3.239, 2.62, -3.74], [-3.239, 0.64, -3.74], [0.0, 2.62, -3.74], [0.0, 0.64, -3.74], [-9.716, 2.62, -3.74], [-9.716, 0.64, -3.74], [-3.239, 0.008, -1.87], [-3.239, 3.253, -1.87], [0.0, 0.008, -1.87], [0.0, 3.253, -1.87], [-9.716, 0.008, -1.87], [-9.716, 3.253, -1.87], [-6.478, 0.008, -1.87], [-6.478, 3.253, -1.87], [-4.858, 2.62, -0.935], [-4.858, 0.64, -0.935], [-1.619, 2.62, -0.935], [-1.619, 0.64, -0.935], [-11.336, 2.62, -0.935], [-11.336, 0.64, -0.935], [-8.097, 2.62, -0.935], [-8.097, 0.64, -0.935], [-1.619, 0.008, 0.935], [-1.619, 3.253, 0.935], [-11.336, 0.008, 0.935], [-11.336, 3.253, 0.935], [-8.097, 0.008, 0.935], [-8.097, 3.253, 0.935], [-4.858, 0.008, 0.935], [-4.858, 3.253, 0.935], [-3.239, 2.62, 1.87], [-3.239, 0.64, 1.87], [0.0, 2.62, 1.87], [0.0, 0.64, 1.87], [-9.716, 2.62, 1.87], [-9.716, 0.64, 1.87], [-6.478, 2.62, 1.87], [-6.478, 0.64, 1.87], [0.0, 0.008, 3.74], [0.0, 3.253, 3.74], [-9.716, 0.008, 3.74], [-9.716, 3.253, 3.74], [-6.478, 0.008, 3.74], [-6.478, 3.253, 3.74], [-3.239, 0.008, 3.74], [-3.239, 3.253, 3.74], [-1.62, 2.617, 4.718], [-1.607, 0.626, 4.709], [-11.361, 2.616, 4.651], [-11.336, 0.631, 4.743], [-8.086, 2.6, 4.571], [-8.112, 0.642, 4.664], [-4.845, 2.612, 4.654], [-4.857, 0.643, 4.631], [-4.846, 5.172, 6.444], [-1.597, 5.142, 6.526], [-8.153, 5.254, 6.525], [-11.354, 5.219, 6.6], [-8.12, 3.295, 6.435], [-11.435, 3.236, 6.599], [-4.777, 3.205, 6.547], [-1.571, 3.161, 6.675], [-9.727, 2.592, 7.093], [-6.474, 0.626, 7.308], [-3.238, 0.572, 7.398], [-6.493, 2.586, 7.306], [-9.736, 0.718, 7.549], [-3.216, 2.528, 7.57], [-0.029, 0.501, 7.644], [0.001, 2.518, 7.707], [-6.469, 5.096, 9.083], [-3.321, 5.051, 9.155], [-6.673, 3.206, 9.098], [-12.947, 5.062, 9.424], [-9.744, 1.106, 9.503], [-3.4, 3.11, 9.537], [-12.748, 3.241, 9.568], [-5.27, 2.448, 10.057], [-4.899, 0.507, 10.102], [-1.632, 0.397, 10.083], [-8.05, 0.361, 10.178], [-11.556, 0.814, 10.126], [-9.1, 2.788, 10.631], [-12.322, 2.236, 11.17], [-3.098, 3.026, 11.472], [-7.848, 4.252, 11.582], [-7.816, 1.616, 11.647], [-2.536, 0.442, 11.709], [-5.389, 0.322, 12.116], [-9.998, 3.018, 12.415], [-5.58, 2.973, 12.486], [-10.01, 0.361, 12.601], [-3.464, 4.343, 13.662], [-3.488, 1.674, 13.692], [-11.855, 1.801, 13.698], [-1.137, 3.039, 13.548], [-7.601, 0.343, 13.853], [-7.744, 2.974, 13.864], [-1.055, 0.408, 13.759], [-11.784, 4.349, 13.97], [-5.358, 2.996, 15.202], [-5.279, 0.389, 15.334], [-9.992, 3.007, 15.376], [-9.963, 0.406, 15.346], [-2.664, 3.008, 15.934], [-2.666, 0.4, 15.964], [-12.705, 3.016, 15.991], [-12.619, 0.416, 16.047], [-7.678, 1.687, 16.097], [-7.624, 4.31, 16.093], [-1.149, 1.703, 17.771], [-1.21, 4.318, 17.783], [-6.157, 3.001, 17.876], [-6.117, 0.39, 17.87], [-9.155, 3.002, 17.893], [-9.133, 0.39, 17.896], [-11.828, 3.006, 18.59], [-11.835, 0.4, 18.632], [-3.489, 3.008, 18.59], [-3.506, 0.395, 18.553], [-7.66, 3.009, 20.081], [-7.659, 0.393, 20.084], [-9.987, 1.698, 20.125], [-9.993, 4.316, 20.092], [-1.183, 3.006, 20.029], [-1.181, 0.397, 20.031], [-5.325, 1.699, 20.108], [-5.338, 4.315, 20.144], [-11.874, 3.008, 21.479], [-11.86, 0.394, 21.511], [-3.441, 3.005, 21.471], [-3.438, 0.394, 21.466], [-9.146, 3.01, 22.312], [-9.163, 0.395, 22.316], [-6.207, 3.006, 22.305], [-6.228, 0.394, 22.302], [-1.17, 1.698, 22.306], [-1.154, 4.313, 22.295], [-7.697, 1.697, 24.094], [-7.712, 4.323, 24.159], [-12.694, 2.995, 24.172], [-12.692, 0.378, 24.17], [-2.619, 3.013, 24.077], [-2.575, 0.396, 24.111], [-5.414, 3.009, 24.875], [-5.46, 0.408, 24.926], [-9.926, 2.983, 24.989], [-9.961, 0.38, 24.986]]}}], "notes_on_the_results": {"known_limit": "This design's search didn't favour stoichiometric faces.", "notes": ["in cell 1 one or more of the contact's atoms have at least four O neighbours, as in their oxide, which the mixed layer's thickness can miss; the barrier is that of this reacted interface", "in cell 1 the two interfaces together hold much more O than the semiconductor's formula gives, as the search could add and remove atoms; a real contact with less O to draw on could have another barrier", "the chemical potentials given are in the middle of the range that the two crystals allow; the search could add or remove atoms at those, as if from a reservoir, and the interface energy includes what that gained; had the two crystals been their only source, with pure elements left over, the same cells would give about 1.8 J/m², or less if those elements reacted in turn", "at electron barriers under 0.37 eV the Fermi level is inside r²SCAN's own conduction band, whose electrons may hold the barrier up"]}, "run_times": ["structure search with the learned potential PET-MAD (205 atoms): 1,050 s on 16 vCPUs (AMD EPYC).", "r²SCAN relaxation in our DFT code (205 atoms): 973 s on 16 vCPUs (Intel Xeon).", "r²SCAN single point in our DFT code (205 atoms): 306 s on 60 vCPUs (AMD EPYC)."]}